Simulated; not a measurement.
{"formula": "LaOs4Sb12", "space_group": "Im-3", "property": "relaxed structure and ground state", "method": {"name": "revPBE", "program": "dft", "in_general": "The crystal is relaxed with density functional theory in a plane-wave PAW code, using revPBE, a GGA functional, with spin. DFT starts from a learned potential's guess (PET-MAD or PET-OMat) where that lies near the starting structure, and from the starting structure too where the guess goes far. A few collinear magnetic orders are tried wherever a moment survives, and the relaxation keeps the starting symmetry unless such an order lowers it. All this is at 0 K, for perfectly ordered crystals, without zero-point energy, spin–orbit coupling, a Hubbard U or long-range dispersion forces."}, "values": {"volume_Å3_per_atom": 24.96, "density_g_per_cm3": 9.24, "formation_energy_eV_per_atom": -0.166, "band_gap_eV": 0.0, "magnetic_order": "none"}, "structure": {"cell": {"a": 9.468}, "sites": [["La", "2a", 0, 0, 0], ["Os", "8c", 0.25, 0.25, 0.25], ["Sb", "24g", 0, 0.1573, 0.3394]], "relaxed_in": "revPBE", "starting_structure": "a calculated one from the Materials Project", "before_relaxation": {"space_group": "Im-3", "cell": {"a": 9.366}, "sites": [["La", "2a", 0, 0, 0], ["Os", "8c", 0.25, 0.25, 0.25], ["Sb", "24g", 0, 0.1574, 0.3404]]}}, "notes_on_the_results": {"notes": ["Relaxed LaOs₄Sb₁₂: space group Im-3, 17 atoms in the primitive cell, 24.96 Å³ per atom, 9.24 g/cm³", "Neighbours: La has 12 Sb at 3.54 Å [distorted icosahedron]. Os has 6 Sb at 2.66 Å [octahedron, angles 85 to 95°]. Sb has 2 Os at 2.66 Å (125° apart), 2 Sb at 2.98 and 3.04 Å and 1 La at 3.54 Å.", "Formation energy: −0.166 eV per atom, from double hcp La (space group P6_3/mmc), hcp Os (space group P6_3/mmc) and rhombohedral Sb (space group R-3m).", "Magnetism: no moments survive from a start with parallel spins.", "Band gap (revPBE): none, so it is a metal. Its Fermi level lies about 0.5 eV below a gap of about 0.6 eV, with 1 hole between them for every 17 atoms. The density of states at the Fermi level, averaged over about 0.1 eV, is 0.64 per eV per atom."]}, "run_times": {"this_calculation": ["revPBE single point, 4 runs (17 atoms): from 7 s (5×5×5 k-mesh, light settings) to 20 s (5×5×5 k-mesh, spin-polarised, light settings) on 4 vCPUs (AMD EPYC), summing to 49 s.", "revPBE relaxation (17 atoms, 5×5×5 k-mesh, 5 steps): 12 s on 16 vCPUs (AMD EPYC).", "revPBE single point with band energies (17 atoms, 5×5×5 k-mesh, bands at 35 k-points): 16 s on 4 vCPUs (AMD EPYC).", "Together these used 7.5 vCPU-minutes."]}}